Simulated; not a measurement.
{"formula": "Sr4Cu2Al3", "space_group": "C2/m", "property": "Bader charges", "method": {"name": "r²SCAN, with Bader's analysis of the density", "program": "our DFT code", "known_error": "In our tests on over 100 crystals, our DFT code's and VASP's mean charges of an element differed by 0.01 e in the median, and by about 0.3 e at most, in perchlorates, where our DFT code's match a calculation with all the electrons."}, "notes": ["Sites are numbered by element in the order of the structure's list, and are given only where an element's atoms differ by 0.05 e or more.", "A Bader charge is not an oxidation state: in a salt it's usually smaller, and in an alloy it also counts how the atoms share the space.", "Our own script averages the atoms' charges, and gives any maximum of the density on a bond between two like atoms of a non-metal or metalloid to those atoms.", "Electrons between the atoms, as in an electride, count as an atom's unless the density has a maximum there."], "values": {"mean_charges_e": {"Sr": 1.03, "Cu": -1.65, "Al": -0.28}, "charges_of_unlike_sites_e": {"Sr1": 0.97, "Sr2": 1.1, "Al1": 0.35, "Al2": -0.59}, "mean_basin_volumes_Å3": {"Sr": 27.8, "Cu": 28.1, "Al": 29.0}}, "structure": {"cell": {"a": 16.5, "b": 4.187, "c": 7.749, "beta": 108.28}, "sites": [["Sr", "4i", 0.2347, 0, 0.1891], ["Sr", "4i", 0.4198, 0, 0.6118], ["Cu", "4i", 0.4222, 0, 0.0517], ["Al", "2a", 0, 0, 0], ["Al", "4i", 0.0921, 0, 0.7718]], "relaxed_in": "r²SCAN", "starting_structure": "a calculated one from the Alexandria database"}, "ground_state": {"method": "r²SCAN", "program": "our DFT code", "energy_above_hull_meV_per_atom": 73, "magnetic_order": "none"}, "run_times": {"this_property": ["Our DFT code, r²SCAN single point with Bader charges (9 atoms, 432 k-points): 16 s on 16 vCPUs (AMD EPYC)."]}}